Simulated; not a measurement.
{"formula": "TiNiSn", "space_group": "F-43m", "property": "relaxed structure and ground state", "method": {"name": "BLYP", "program": "dft", "in_general": "The crystal is relaxed with density functional theory in a plane-wave PAW code, using BLYP, a GGA functional, with spin. DFT starts from a learned potential's guess (PET-MAD or PET-OMat) where that lies near the starting structure, and from the starting structure too where the guess goes far. A few collinear magnetic orders are tried wherever a moment survives, and the relaxation keeps the starting symmetry unless such an order lowers it. All this is at 0 K, for perfectly ordered crystals, without zero-point energy, spin–orbit coupling, a Hubbard U or long-range dispersion forces."}, "structure": {"cell": {"a": 6.034}, "sites": [["Ti", "4a", 0, 0, 0], ["Ni", "4c", 0.25, 0.25, 0.25], ["Sn", "4b", 0.5, 0.5, 0.5]], "relaxed_in": "BLYP", "starting_structure": "a calculated one from the Materials Project", "before_relaxation": {"space_group": "F-43m", "cell": {"a": 5.907}, "sites": [["Ti", "4a", 0, 0, 0], ["Ni", "4c", 0.25, 0.25, 0.25], ["Sn", "4b", 0.5, 0.5, 0.5]]}}, "values": {"volume_Å3_per_atom": 18.3, "density_g_per_cm3": 6.81, "formation_energy_eV_per_atom": -0.478, "band_gap_eV": 0.45, "least_direct_gap_eV": 1.12, "magnetic_order": "none"}, "notes_on_the_results": {"notes": ["Relaxed TiNiSn: space group F-43m, 3 atoms in the primitive cell, 18.30 Å³ per atom, 6.81 g/cm³", "Neighbours: Ti has 4 Ni at 2.61 Å and 6 Sn at 3.02 Å. Ni has 4 Ti at 2.61 Å and 4 Sn at 2.61 Å. Sn has 4 Ni at 2.61 Å and 6 Ti at 3.02 Å.", "Formation energy: −0.478 eV per atom, from hcp Ti (space group P6_3/mmc), ferromagnetic fcc Ni (space group Fm-3m) and grey Sn (space group Fd-3m).", "Magnetism: no moments survive from a start with parallel spins.", "Band gap (BLYP): 0.45 eV, indirect, from Γ to X. The least direct gap is 1.12 eV, at a point near k = (0.23, 0.17, 0). Here k is in the reciprocal axes of the conventional cell."]}, "run_times": {"this_calculation": ["BLYP single point, 3 runs (3 atoms): from 1 s (9×9×9 k-mesh) to 2 s (864 k-points) on 4 vCPUs (AMD EPYC), summing to 5 s.", "BLYP relaxation (3 atoms, 7×7×7 k-mesh, 5 steps): 3 s on 4 vCPUs (AMD EPYC).", "BLYP single point with band energies, 2 runs (3 atoms, 432 k-points): 2 s (bands at 15 k-points) and 3 s (bands at 84 k-points) on 4 vCPUs (AMD EPYC).", "Together these used 52 vCPU-seconds."]}}